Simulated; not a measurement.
{"formula": "SrP2O6", "space_group": "P2_1/c", "property": "shifts of the vibrations at Γ with pressure", "method": {"name": "harmonic modes at Γ, from force constants by perturbation theory in r²SCAN, in cells with 2% less and more volume, with the shape and atoms relaxed", "program": "The DFT code, with our own scripts for the modes and their slopes", "known_error": "In our tests on 14 insulators without moments, half of 62 measured slopes, all under 10 cm⁻¹ per GPa, were met within 0.4, and nine in ten within 1.1."}, "notes": ["A Grüneisen parameter is −d ln ν/d ln V, and a slope is that times the frequency over the bulk modulus, both at zero pressure and 0 K.", "Under 50 cm⁻¹ neither a Grüneisen parameter nor a slope counts as a value, since a small error in the forces can change them much.", "In our tests, two codes' Grüneisen parameters differed by up to 0.15 for lines above 170 cm⁻¹, and mostly by up to 0.4 for those from 90 to 150, and none under 90 was compared. For a line near 90 cm⁻¹ that pressure softens fast, they were −5.9 and −4.4.", "Polar modes are taken at their transverse frequencies.", "The cell's angles change too, so the axes' changes needn't add up to the volume's.", "The remaining notes are on the crystal's structure and ground state.", "The gap in r²SCAN is typically 20 to 30% too narrow, by our tests."], "caution": "The crystal's structure or ground state is in some doubt; see the notes after the results.", "values": {"highest_mode_slope_cm-1_per_GPa": 6.5, "highest_mode_gruneisen_parameter": 0.25, "least_gruneisen_parameter_of_modes_from_50_cm-1": -0.1, "modes": [{"frequency_cm-1": 48, "symmetry": "Ag", "allowed_in": "Raman", "gruneisen_parameter": null, "slope_cm-1_per_GPa": null, "kinetic_energy_and_motion": "Sr 46%, O 32%, P 22%"}, {"frequency_cm-1": 63, "symmetry": "Bg", "allowed_in": "Raman", "gruneisen_parameter": 2.7, "slope_cm-1_per_GPa": 3.3, "kinetic_energy_and_motion": "O 57%, P 39%"}, {"frequency_cm-1": 70, "symmetry": "Ag", "allowed_in": "Raman", "gruneisen_parameter": 1.0, "slope_cm-1_per_GPa": 1.3, "kinetic_energy_and_motion": "O 56%, P 26%, Sr 19%"}, {"frequency_cm-1": 73, "symmetry": "Bu", "allowed_in": "infrared", "gruneisen_parameter": -0.1, "slope_cm-1_per_GPa": -0.1, "kinetic_energy_and_motion": "O 67%, P 23%"}, {"frequency_cm-1": 75, "symmetry": "Bg", "allowed_in": "Raman", "gruneisen_parameter": 0.5, "slope_cm-1_per_GPa": 0.7, "kinetic_energy_and_motion": "O 51%, Sr 30%, P 19%"}, {"frequency_cm-1": 78, "symmetry": "Au", "allowed_in": "infrared", "gruneisen_parameter": 2.3, "slope_cm-1_per_GPa": 3.5, "kinetic_energy_and_motion": "Sr 66%, O 24%"}, {"frequency_cm-1": 78, "symmetry": "Ag", "allowed_in": "Raman", "gruneisen_parameter": -0.1, "slope_cm-1_per_GPa": -0.2, "kinetic_energy_and_motion": "O 43%, Sr 33%, P 23%"}, {"frequency_cm-1": 82, "symmetry": "Bg", "allowed_in": "Raman", "gruneisen_parameter": 2.1, "slope_cm-1_per_GPa": 3.4, "kinetic_energy_and_motion": "Sr 62%, O 21%, P 17%"}, {"frequency_cm-1": 88, "symmetry": "Au", "allowed_in": "infrared", "gruneisen_parameter": 2.5, "slope_cm-1_per_GPa": 4.2, "kinetic_energy_and_motion": "O 53%, P 37%"}, {"frequency_cm-1": 90, "symmetry": "Au", "allowed_in": "infrared", "gruneisen_parameter": 1.5, "slope_cm-1_per_GPa": 2.5, "kinetic_energy_and_motion": "O 52%, Sr 32%, P 17%"}, {"frequency_cm-1": 90, "symmetry": "Bg", "allowed_in": "Raman", "gruneisen_parameter": 1.4, "slope_cm-1_per_GPa": 2.5, "kinetic_energy_and_motion": "Sr 57%, O 36%"}, {"frequency_cm-1": 97, "symmetry": "Ag", "allowed_in": "Raman", "gruneisen_parameter": 2.0, "slope_cm-1_per_GPa": 3.7, "kinetic_energy_and_motion": "Sr 43%, O 41%, P 17%"}, {"frequency_cm-1": 105, "symmetry": "Bu", "allowed_in": "infrared", "gruneisen_parameter": 3.3, "slope_cm-1_per_GPa": 6.7, "kinetic_energy_and_motion": "Sr 62%, O 23%"}, {"frequency_cm-1": 112, "symmetry": "Ag", "allowed_in": "Raman", "gruneisen_parameter": 2.6, "slope_cm-1_per_GPa": 5.6, "kinetic_energy_and_motion": "Sr 50%, O 32%, P 18%"}, {"frequency_cm-1": 117, "symmetry": "Bu", "allowed_in": "infrared", "gruneisen_parameter": 2.2, "slope_cm-1_per_GPa": 5.0, "kinetic_energy_and_motion": "Sr 82%"}, {"frequency_cm-1": 133, "symmetry": "Au", "allowed_in": "infrared", "gruneisen_parameter": 1.0, "slope_cm-1_per_GPa": 2.7, "kinetic_energy_and_motion": "O 58%, Sr 27%, P 15%"}, {"frequency_cm-1": 134, "symmetry": "Ag", "allowed_in": "Raman", "gruneisen_parameter": 1.9, "slope_cm-1_per_GPa": 4.9, "kinetic_energy_and_motion": "O 55%, Sr 30%, P 16%"}, {"frequency_cm-1": 143, "symmetry": "Bg", "allowed_in": "Raman", "gruneisen_parameter": 0.6, "slope_cm-1_per_GPa": 1.8, "kinetic_energy_and_motion": "O 64%, Sr 25%"}, {"frequency_cm-1": 144, "symmetry": "Bu", "allowed_in": "infrared", "gruneisen_parameter": 0.7, "slope_cm-1_per_GPa": 1.8, "kinetic_energy_and_motion": "O 72%, P 27%"}, {"frequency_cm-1": 148, "symmetry": "Au", "allowed_in": "infrared", "gruneisen_parameter": 1.1, "slope_cm-1_per_GPa": 3.0, "kinetic_energy_and_motion": "O 64%, Sr 23%"}, {"frequency_cm-1": 153, "symmetry": "Ag", "allowed_in": "Raman", "gruneisen_parameter": 1.7, "slope_cm-1_per_GPa": 5.0, "kinetic_energy_and_motion": "O 62%, Sr 29%"}, {"frequency_cm-1": 155, "symmetry": "Bg", "allowed_in": "Raman", "gruneisen_parameter": 1.9, "slope_cm-1_per_GPa": 5.6, "kinetic_energy_and_motion": "O 51%, P 27%, Sr 22%"}, {"frequency_cm-1": 160, "symmetry": "Bu", "allowed_in": "infrared", "gruneisen_parameter": 1.4, "slope_cm-1_per_GPa": 4.4, "kinetic_energy_and_motion": "O 50%, Sr 41%"}, {"frequency_cm-1": 166, "symmetry": "Au", "allowed_in": "infrared", "gruneisen_parameter": 1.8, "slope_cm-1_per_GPa": 5.6, "kinetic_energy_and_motion": "O 48%, Sr 41%"}, {"frequency_cm-1": 167, "symmetry": "Bg", "allowed_in": "Raman", "gruneisen_parameter": 1.5, "slope_cm-1_per_GPa": 5.0, "kinetic_energy_and_motion": "O 60%, Sr 32%"}, {"frequency_cm-1": 168, "symmetry": "Bu", "allowed_in": "infrared", "gruneisen_parameter": 0.2, "slope_cm-1_per_GPa": 0.8, "kinetic_energy_and_motion": "O 86%"}, {"frequency_cm-1": 171, "symmetry": "Bg", "allowed_in": "Raman", "gruneisen_parameter": 0.99, "slope_cm-1_per_GPa": 3.3, "kinetic_energy_and_motion": "O 83%"}, {"frequency_cm-1": 179, "symmetry": "Bg", "allowed_in": "Raman", "gruneisen_parameter": 1.86, "slope_cm-1_per_GPa": 6.4, "kinetic_energy_and_motion": "O 55%, Sr 37%"}, {"frequency_cm-1": 180, "symmetry": "Bu", "allowed_in": "infrared", "gruneisen_parameter": 1.98, "slope_cm-1_per_GPa": 6.9, "kinetic_energy_and_motion": "O 76%, Sr 20%"}, {"frequency_cm-1": 180, "symmetry": "Ag", "allowed_in": "Raman", "gruneisen_parameter": 0.69, "slope_cm-1_per_GPa": 2.4, "kinetic_energy_and_motion": "O 75%, Sr 23%"}, {"frequency_cm-1": 186, "symmetry": "Au", "allowed_in": "infrared", "gruneisen_parameter": 1.34, "slope_cm-1_per_GPa": 4.8, "kinetic_energy_and_motion": "O 92%"}, {"frequency_cm-1": 187, "symmetry": "Ag", "allowed_in": "Raman", "gruneisen_parameter": 1.76, "slope_cm-1_per_GPa": 6.3, "kinetic_energy_and_motion": "O 72%, Sr 22%"}, {"frequency_cm-1": 187, "symmetry": "Au", "allowed_in": "infrared", "gruneisen_parameter": 1.04, "slope_cm-1_per_GPa": 3.8, "kinetic_energy_and_motion": "O 51%, Sr 44%"}, {"frequency_cm-1": 234, "symmetry": "Ag", "allowed_in": "Raman", "gruneisen_parameter": 1.08, "slope_cm-1_per_GPa": 4.9, "kinetic_energy_and_motion": "O 90%"}, {"frequency_cm-1": 237, "symmetry": "Au", "allowed_in": "infrared", "gruneisen_parameter": 1.29, "slope_cm-1_per_GPa": 5.9, "kinetic_energy_and_motion": "O 80%"}, {"frequency_cm-1": 241, "symmetry": "Bu", "allowed_in": "infrared", "gruneisen_parameter": 1.39, "slope_cm-1_per_GPa": 6.5, "kinetic_energy_and_motion": "O 87%"}, {"frequency_cm-1": 245, "symmetry": "Bg", "allowed_in": "Raman", "gruneisen_parameter": 1.34, "slope_cm-1_per_GPa": 6.3, "kinetic_energy_and_motion": "O 75%, Sr 16%"}, {"frequency_cm-1": 281, "symmetry": "Ag", "allowed_in": "Raman", "gruneisen_parameter": 0.84, "slope_cm-1_per_GPa": 4.5, "kinetic_energy_and_motion": "O 89%"}, {"frequency_cm-1": 284, "symmetry": "Au", "allowed_in": "infrared", "gruneisen_parameter": 0.81, "slope_cm-1_per_GPa": 4.4, "kinetic_energy_and_motion": "O 88%"}, {"frequency_cm-1": 289, "symmetry": "Ag", "allowed_in": "Raman", "gruneisen_parameter": 0.43, "slope_cm-1_per_GPa": 2.4, "kinetic_energy_and_motion": "O 94%"}, {"frequency_cm-1": 291, "symmetry": "Au", "allowed_in": "infrared", "gruneisen_parameter": 0.47, "slope_cm-1_per_GPa": 2.6, "kinetic_energy_and_motion": "O 92%"}, {"frequency_cm-1": 294, "symmetry": "Bg", "allowed_in": "Raman", "gruneisen_parameter": 0.66, "slope_cm-1_per_GPa": 3.7, "kinetic_energy_and_motion": "O 89%"}, {"frequency_cm-1": 294, "symmetry": "Bu", "allowed_in": "infrared", "gruneisen_parameter": 0.68, "slope_cm-1_per_GPa": 3.9, "kinetic_energy_and_motion": "O 88%"}, {"frequency_cm-1": 298, "symmetry": "Bg", "allowed_in": "Raman", "gruneisen_parameter": 0.52, "slope_cm-1_per_GPa": 3.0, "kinetic_energy_and_motion": "O 95%"}, {"frequency_cm-1": 299, "symmetry": "Bu", "allowed_in": "infrared", "gruneisen_parameter": 0.48, "slope_cm-1_per_GPa": 2.8, "kinetic_energy_and_motion": "O 96%"}, {"frequency_cm-1": 379, "symmetry": "Bu", "allowed_in": "infrared", "gruneisen_parameter": 0.34, "slope_cm-1_per_GPa": 2.5, "kinetic_energy_and_motion": "O 84%, P 16%"}, {"frequency_cm-1": 385, "symmetry": "Bg", "allowed_in": "Raman", "gruneisen_parameter": 0.33, "slope_cm-1_per_GPa": 2.5, "kinetic_energy_and_motion": "O 83%, P 17%"}, {"frequency_cm-1": 385, "symmetry": "Ag", "allowed_in": "Raman", "gruneisen_parameter": 0.34, "slope_cm-1_per_GPa": 2.5, "kinetic_energy_and_motion": "O 85%"}, {"frequency_cm-1": 388, "symmetry": "Au", "allowed_in": "infrared", "gruneisen_parameter": 0.37, "slope_cm-1_per_GPa": 2.8, "kinetic_energy_and_motion": "O 84%, P 15%"}, {"frequency_cm-1": 399, "symmetry": "Bg", "allowed_in": "Raman", "gruneisen_parameter": 0.49, "slope_cm-1_per_GPa": 3.8, "kinetic_energy_and_motion": "O 81%, P 18%"}, {"frequency_cm-1": 401, "symmetry": "Bu", "allowed_in": "infrared", "gruneisen_parameter": 0.51, "slope_cm-1_per_GPa": 3.9, "kinetic_energy_and_motion": "O 82%, P 17%"}, {"frequency_cm-1": 402, "symmetry": "Au", "allowed_in": "infrared", "gruneisen_parameter": 0.45, "slope_cm-1_per_GPa": 3.5, "kinetic_energy_and_motion": "O 83%, P 17%"}, {"frequency_cm-1": 402, "symmetry": "Ag", "allowed_in": "Raman", "gruneisen_parameter": 0.52, "slope_cm-1_per_GPa": 4.1, "kinetic_energy_and_motion": "O 83%, P 17%"}, {"frequency_cm-1": 432, "symmetry": "Au", "allowed_in": "infrared", "gruneisen_parameter": 0.01, "slope_cm-1_per_GPa": 0.1, "kinetic_energy_and_motion": "O 75%, P 25%"}, {"frequency_cm-1": 434, "symmetry": "Bu", "allowed_in": "infrared", "gruneisen_parameter": 0.04, "slope_cm-1_per_GPa": 0.3, "kinetic_energy_and_motion": "O 80%, P 20%"}, {"frequency_cm-1": 435, "symmetry": "Ag", "allowed_in": "Raman", "gruneisen_parameter": 0.08, "slope_cm-1_per_GPa": 0.7, "kinetic_energy_and_motion": "O 75%, P 24%"}, {"frequency_cm-1": 436, "symmetry": "Bg", "allowed_in": "Raman", "gruneisen_parameter": 0.07, "slope_cm-1_per_GPa": 0.6, "kinetic_energy_and_motion": "O 80%, P 20%"}, {"frequency_cm-1": 481, "symmetry": "Ag", "allowed_in": "Raman", "gruneisen_parameter": 0.12, "slope_cm-1_per_GPa": 1.1, "kinetic_energy_and_motion": "O 83%, P 17%"}, {"frequency_cm-1": 482, "symmetry": "Au", "allowed_in": "infrared", "gruneisen_parameter": 0.12, "slope_cm-1_per_GPa": 1.1, "kinetic_energy_and_motion": "O 83%, P 17%"}, {"frequency_cm-1": 491, "symmetry": "Bu", "allowed_in": "infrared", "gruneisen_parameter": 0.17, "slope_cm-1_per_GPa": 1.6, "kinetic_energy_and_motion": "O 58%, P 42%"}, {"frequency_cm-1": 495, "symmetry": "Bg", "allowed_in": "Raman", "gruneisen_parameter": 0.2, "slope_cm-1_per_GPa": 1.9, "kinetic_energy_and_motion": "O 62%, P 38%"}, {"frequency_cm-1": 500, "symmetry": "Au", "allowed_in": "infrared", "gruneisen_parameter": 0.23, "slope_cm-1_per_GPa": 2.2, "kinetic_energy_and_motion": "O 62%, P 38%"}, {"frequency_cm-1": 500, "symmetry": "Bg", "allowed_in": "Raman", "gruneisen_parameter": 0.2, "slope_cm-1_per_GPa": 1.9, "kinetic_energy_and_motion": "O 84%, P 16%"}, {"frequency_cm-1": 500, "symmetry": "Bu", "allowed_in": "infrared", "gruneisen_parameter": 0.2, "slope_cm-1_per_GPa": 2.0, "kinetic_energy_and_motion": "O 86%"}, {"frequency_cm-1": 501, "symmetry": "Ag", "allowed_in": "Raman", "gruneisen_parameter": 0.23, "slope_cm-1_per_GPa": 2.2, "kinetic_energy_and_motion": "O 61%, P 38%"}, {"frequency_cm-1": 558, "symmetry": "Bg", "allowed_in": "Raman", "gruneisen_parameter": 0.17, "slope_cm-1_per_GPa": 1.8, "kinetic_energy_and_motion": "O 68%, P 32%"}, {"frequency_cm-1": 560, "symmetry": "Bu", "allowed_in": "infrared", "gruneisen_parameter": 0.21, "slope_cm-1_per_GPa": 2.3, "kinetic_energy_and_motion": "O 69%, P 31%"}, {"frequency_cm-1": 563, "symmetry": "Ag", "allowed_in": "Raman", "gruneisen_parameter": 0.17, "slope_cm-1_per_GPa": 1.9, "kinetic_energy_and_motion": "O 66%, P 34%"}, {"frequency_cm-1": 565, "symmetry": "Au", "allowed_in": "infrared", "gruneisen_parameter": 0.19, "slope_cm-1_per_GPa": 2.1, "kinetic_energy_and_motion": "O 67%, P 33%"}, {"frequency_cm-1": 600, "symmetry": "Ag", "allowed_in": "Raman", "gruneisen_parameter": 0.22, "slope_cm-1_per_GPa": 2.5, "kinetic_energy_and_motion": "O 65%, P 35%"}, {"frequency_cm-1": 600, "symmetry": "Au", "allowed_in": "infrared", "gruneisen_parameter": 0.2, "slope_cm-1_per_GPa": 2.3, "kinetic_energy_and_motion": "O 65%, P 35%"}, {"frequency_cm-1": 609, "symmetry": "Bg", "allowed_in": "Raman", "gruneisen_parameter": 0.17, "slope_cm-1_per_GPa": 2.0, "kinetic_energy_and_motion": "O 62%, P 38%"}, {"frequency_cm-1": 611, "symmetry": "Bu", "allowed_in": "infrared", "gruneisen_parameter": 0.15, "slope_cm-1_per_GPa": 1.8, "kinetic_energy_and_motion": "O 62%, P 38%"}, {"frequency_cm-1": 690, "symmetry": "Bu", "allowed_in": "infrared", "gruneisen_parameter": 0.39, "slope_cm-1_per_GPa": 5.2, "kinetic_energy_and_motion": "O 71%, P 29%"}, {"frequency_cm-1": 693, "symmetry": "Au", "allowed_in": "infrared", "gruneisen_parameter": 0.39, "slope_cm-1_per_GPa": 5.3, "kinetic_energy_and_motion": "O 70%, P 30%"}, {"frequency_cm-1": 695, "symmetry": "Ag", "allowed_in": "Raman", "gruneisen_parameter": 0.36, "slope_cm-1_per_GPa": 4.8, "kinetic_energy_and_motion": "O 70%, P 30%"}, {"frequency_cm-1": 699, "symmetry": "Bg", "allowed_in": "Raman", "gruneisen_parameter": 0.37, "slope_cm-1_per_GPa": 5.0, "kinetic_energy_and_motion": "O 73%, P 27%"}, {"frequency_cm-1": 775, "symmetry": "Au", "allowed_in": "infrared", "gruneisen_parameter": 0.28, "slope_cm-1_per_GPa": 4.2, "kinetic_energy_and_motion": "P 64%, O 36%; stretches P–O"}, {"frequency_cm-1": 777, "symmetry": "Ag", "allowed_in": "Raman", "gruneisen_parameter": 0.31, "slope_cm-1_per_GPa": 4.7, "kinetic_energy_and_motion": "P 64%, O 36%; stretches P–O"}, {"frequency_cm-1": 788, "symmetry": "Bg", "allowed_in": "Raman", "gruneisen_parameter": 0.36, "slope_cm-1_per_GPa": 5.5, "kinetic_energy_and_motion": "P 62%, O 38%; stretches P–O"}, {"frequency_cm-1": 790, "symmetry": "Bu", "allowed_in": "infrared", "gruneisen_parameter": 0.36, "slope_cm-1_per_GPa": 5.4, "kinetic_energy_and_motion": "P 60%, O 39%; stretches P–O"}, {"frequency_cm-1": 863, "symmetry": "Au", "allowed_in": "infrared", "gruneisen_parameter": 0.16, "slope_cm-1_per_GPa": 2.7, "kinetic_energy_and_motion": "O 87%; stretches P–O"}, {"frequency_cm-1": 863, "symmetry": "Bu", "allowed_in": "infrared", "gruneisen_parameter": 0.16, "slope_cm-1_per_GPa": 2.6, "kinetic_energy_and_motion": "O 87%; stretches P–O"}, {"frequency_cm-1": 863, "symmetry": "Ag", "allowed_in": "Raman", "gruneisen_parameter": 0.16, "slope_cm-1_per_GPa": 2.7, "kinetic_energy_and_motion": "O 87%; stretches P–O"}, {"frequency_cm-1": 863, "symmetry": "Bg", "allowed_in": "Raman", "gruneisen_parameter": 0.16, "slope_cm-1_per_GPa": 2.7, "kinetic_energy_and_motion": "O 87%; stretches P–O"}, {"frequency_cm-1": 1015, "symmetry": "Au", "allowed_in": "infrared", "gruneisen_parameter": 0.06, "slope_cm-1_per_GPa": 1.1, "kinetic_energy_and_motion": "O 90%; stretches P–O"}, {"frequency_cm-1": 1016, "symmetry": "Ag", "allowed_in": "Raman", "gruneisen_parameter": 0.06, "slope_cm-1_per_GPa": 1.2, "kinetic_energy_and_motion": "O 91%; stretches P–O"}, {"frequency_cm-1": 1028, "symmetry": "Bg", "allowed_in": "Raman", "gruneisen_parameter": 0.08, "slope_cm-1_per_GPa": 1.5, "kinetic_energy_and_motion": "O 96%; stretches P–O"}, {"frequency_cm-1": 1031, "symmetry": "Bu", "allowed_in": "infrared", "gruneisen_parameter": 0.09, "slope_cm-1_per_GPa": 1.8, "kinetic_energy_and_motion": "O 98%; stretches P–O"}, {"frequency_cm-1": 1061, "symmetry": "Au", "allowed_in": "infrared", "gruneisen_parameter": 0.28, "slope_cm-1_per_GPa": 5.7, "kinetic_energy_and_motion": "O 79%, P 21%; stretches P–O"}, {"frequency_cm-1": 1073, "symmetry": "Ag", "allowed_in": "Raman", "gruneisen_parameter": 0.3, "slope_cm-1_per_GPa": 6.2, "kinetic_energy_and_motion": "O 78%, P 22%; stretches P–O"}, {"frequency_cm-1": 1084, "symmetry": "Bg", "allowed_in": "Raman", "gruneisen_parameter": 0.26, "slope_cm-1_per_GPa": 5.4, "kinetic_energy_and_motion": "O 70%, P 30%; stretches P–O"}, {"frequency_cm-1": 1110, "symmetry": "Bu", "allowed_in": "infrared", "gruneisen_parameter": 0.24, "slope_cm-1_per_GPa": 5.2, "kinetic_energy_and_motion": "O 66%, P 34%; stretches P–O"}, {"frequency_cm-1": 1144, "symmetry": "Au", "allowed_in": "infrared", "gruneisen_parameter": 0.24, "slope_cm-1_per_GPa": 5.2, "kinetic_energy_and_motion": "O 69%, P 31%; stretches P–O"}, {"frequency_cm-1": 1147, "symmetry": "Bu", "allowed_in": "infrared", "gruneisen_parameter": 0.24, "slope_cm-1_per_GPa": 5.3, "kinetic_energy_and_motion": "O 70%, P 30%; stretches P–O"}, {"frequency_cm-1": 1162, "symmetry": "Bg", "allowed_in": "Raman", "gruneisen_parameter": 0.25, "slope_cm-1_per_GPa": 5.6, "kinetic_energy_and_motion": "O 69%, P 31%; stretches P–O"}, {"frequency_cm-1": 1163, "symmetry": "Ag", "allowed_in": "Raman", "gruneisen_parameter": 0.24, "slope_cm-1_per_GPa": 5.5, "kinetic_energy_and_motion": "O 70%, P 30%; stretches P–O"}, {"frequency_cm-1": 1240, "symmetry": "Ag", "allowed_in": "Raman", "gruneisen_parameter": 0.24, "slope_cm-1_per_GPa": 5.6, "kinetic_energy_and_motion": "O 54%, P 46%; stretches P–O"}, {"frequency_cm-1": 1243, "symmetry": "Bu", "allowed_in": "infrared", "gruneisen_parameter": 0.24, "slope_cm-1_per_GPa": 5.9, "kinetic_energy_and_motion": "O 53%, P 47%; stretches P–O"}, {"frequency_cm-1": 1261, "symmetry": "Bg", "allowed_in": "Raman", "gruneisen_parameter": 0.26, "slope_cm-1_per_GPa": 6.4, "kinetic_energy_and_motion": "O 56%, P 44%; stretches P–O"}, {"frequency_cm-1": 1271, "symmetry": "Au", "allowed_in": "infrared", "gruneisen_parameter": 0.26, "slope_cm-1_per_GPa": 6.4, "kinetic_energy_and_motion": "O 55%, P 45%; stretches P–O"}, {"frequency_cm-1": 1290, "symmetry": "Ag", "allowed_in": "Raman", "gruneisen_parameter": 0.25, "slope_cm-1_per_GPa": 6.2, "kinetic_energy_and_motion": "O 56%, P 44%; stretches P–O"}, {"frequency_cm-1": 1298, "symmetry": "Au", "allowed_in": "infrared", "gruneisen_parameter": 0.25, "slope_cm-1_per_GPa": 6.3, "kinetic_energy_and_motion": "O 57%, P 43%; stretches P–O"}, {"frequency_cm-1": 1307, "symmetry": "Bu", "allowed_in": "infrared", "gruneisen_parameter": 0.24, "slope_cm-1_per_GPa": 6.1, "kinetic_energy_and_motion": "O 57%, P 43%; stretches P–O"}, {"frequency_cm-1": 1352, "symmetry": "Bg", "allowed_in": "Raman", "gruneisen_parameter": 0.25, "slope_cm-1_per_GPa": 6.5, "kinetic_energy_and_motion": "O 54%, P 46%; stretches P–O"}], "bulk_modulus_GPa": 52, "percent_change_of_axes_for_1_percent_of_volume": {"a": 0.27, "b": 0.39, "c": 0.34}}, "structure": {"cell": {"a": 4.505, "b": 10.923, "c": 10.41, "beta": 91.67}, "sites": [["Sr", "4e", 0.0294, 0.1926, 0.0138], ["P", "4e", 0.0698, 0.5125, 0.7834], ["P", "4e", 0.4358, 0.6519, 0.2071], ["O", "4e", 0.0175, 0.121, 0.6431], ["O", "4e", 0.0411, 0.5141, 0.6398], ["O", "4e", 0.1012, 0.6109, 0.1693], ["O", "4e", 0.395, 0.0279, 0.3306], ["O", "4e", 0.4695, 0.6732, 0.348], ["O", "4e", 0.4985, 0.2485, 0.8858]], "relaxed_in": "r²SCAN", "starting_structure": "a calculated one from the Materials Project"}, "ground_state": {"method": "r²SCAN", "program": "dft", "energy_above_hull_meV_per_atom": 7, "magnetic_order": "none"}, "notes_on_the_results": {"notes": ["A separate calculation of its harmonic spectrum, by frozen waves, found no imaginary mode at its own wavevectors.", "The remaining notes are on the crystal's structure and ground state.", "The crystal lies 7 meV per atom above another structure of this formula, a measured one (COD 8104077) in space group P2_1/c too but with its atoms arranged differently."]}, "run_times": {"this_property": ["r²SCAN relaxation in a fixed cell, 7 runs (36 atoms, 84 k-points): from 37 s (4 steps) to 68 s (6 steps) on 16 vCPUs (AMD EPYC), summing to 6.1 min.", "r²SCAN DFPT Γ-point phonons with their ground state, 3 runs (36 atoms, 20 k-points): 69 s to 2.6 min each on 16 vCPUs (Intel Xeon), summing to 5.9 min.", "Together these used 3.2 vCPU-hours."]}}